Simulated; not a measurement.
{"formula": "ZnSnSbP", "space_group": "Cc", "property": "orbital make-up of the electronic states", "method": {"name": "r²SCAN+rVV10, with Löwdin's projections of the states", "program": "our DFT code", "known_error": "In our tests on 61 crystals, our DFT code and VASP agreed within 0.05 eV on a centre and 1 point on a share nine times in ten, but another choice of orbitals often changes a share by 10 to 60% of itself, and typically moves a centre by 0.1 eV, or by 0.3 for an early metal's d and 0.7 for a metal's p."}, "notes": ["Our DFT code projects the states on free atoms' orbitals, made orthogonal by Löwdin's method, and our own script averages over energy, so counts and shares are approximate.", "A shell's centre is the mean energy of the middle 80% of its filled states, over all its element's atoms, and its marks are the means around their 10% and 90% points. Its count includes its share of the bonds, so a formally empty shell has one too.", "In our tests against measurement (in arXiv:1505.05245 and arXiv:2007.11150), r²SCAN put the d states of Zn and Cd 1.6 to 3.2 eV too high.", "Energies are from the valence-band top, and states are counted down to −17 eV. A shell may have gaps between its marks, so its centre is a mean and needn't be a level. Weight in a distant band can pull a mark far out, and the centre too.", "The shares of the highest filled and the lowest empty state are means over any states that are degenerate with them. Those within 0.3 eV can differ, since a flatter band nearby can outweigh that state.", "The rest of the states lies in shells that aren't named, such as most elements' outer s, or in no orbital, as between the atoms. At the lowest empty state it is so large that the named shells are a poor description. Most metals' empty p shells aren't projected on, so their neighbours' counts and shares take in part of that weight.", "These states are calculated without spin–orbit coupling, which would split Sb 5p and Sn 5p.", "The remaining notes are on the crystal's structure and ground state.", "Without spin–orbit coupling, a narrow gap in r²SCAN+rVV10 of a compound of Sb, Te, Hg or Tl can be too wide as well as too narrow."], "structure": {"cell": {"a": 8.429, "b": 8.43, "c": 7.268, "beta": 125.34}, "sites": [["Zn", "4a", 0, 0.1494, 0], ["Sn", "4a", 0.0377, 0.3885, 0.5006], ["Sb", "4a", 0.1315, 0.1097, 0.7513], ["P", "4a", 0.1564, 0.3652, 0.2498]], "relaxed_in": "r²SCAN+rVV10", "starting_structure": "a calculated one from the Open Quantum Materials Database"}, "values": {"filled_shells": {"Zn 3d": {"electrons_per_atom": 10.0, "centre_eV": -7.3, "lower_mark_eV": -7.6, "upper_mark_eV": -6.9}, "Sn 5s": {"electrons_per_atom": 1.3, "centre_eV": -8.34, "lower_mark_eV": -12.0, "upper_mark_eV": -4.9}, "Sn 5p": {"electrons_per_atom": 2.3, "centre_eV": null, "lower_mark_eV": null, "upper_mark_eV": -1.7}, "Sb 5s": {"electrons_per_atom": 1.7, "centre_eV": -9.37, "lower_mark_eV": -10.8, "upper_mark_eV": -4.4}, "Sb 5p": {"electrons_per_atom": 3.8, "centre_eV": -2.65, "lower_mark_eV": -6.3, "upper_mark_eV": -0.8}, "P 3p": {"electrons_per_atom": 4.1, "centre_eV": -3.43, "lower_mark_eV": -6.9, "upper_mark_eV": -1.3}}, "shares_within_0.3_eV_of_the_valence_band_top_percent": {"Sb 5p": 56, "P 3p": 27, "Sn 5p": 6, "Zn 3d": 2, "Sb 5s": 1, "the rest": 7}, "shares_within_0.3_eV_of_the_conduction_band_bottom_percent": {"Sn 5s": 25, "Sb 5p": 22, "P 3p": 17, "Sn 5p": 10, "Sb 5s": 4, "the rest": 21}, "shares_of_the_highest_filled_state_percent": {"Sb 5p": 61, "P 3p": 25, "Sn 5p": 4, "Zn 3d": 2, "Sb 5s": 1, "Sn 5s": 1, "the rest": 6}, "shares_of_the_lowest_empty_state_percent": {"Sn 5s": 26, "Sb 5p": 13, "Sb 5s": 12, "P 3p": 5, "Sn 5p": 2, "the rest": 42}}, "ground_state": {"method": "r²SCAN+rVV10", "program": "our DFT code", "energy_above_hull_meV_per_atom": 24, "magnetic_order": "none"}, "notes_on_the_results": {"notes": ["Part of Sn 5p lies far down, among the s bands, which pull its lower mark down to −10.7 eV, and can pull its centre too, which comes out at −4.44 eV, so neither is given as a value."]}, "run_times": {"this_property": ["Our DFT code, r²SCAN+rVV10 single point with density of states (8 atoms, 180 k-points, 1,210-point k-mesh for the density of states): 33 s on 16 vCPUs (AMD EPYC)."]}}